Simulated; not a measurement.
{"formula": "ZnCo2O4", "space_group": "Fd-3m", "property": "relaxed structure and ground state", "method": {"name": "HSEsol", "program": "dft", "in_general": "The crystal is relaxed with density functional theory in a plane-wave PAW code, using HSEsol, a hybrid of PBEsol with a quarter of exact exchange at short range, with spin. DFT starts from a learned potential's guess (PET-MAD or PET-OMat) where that lies near the starting structure, and from the starting structure too where the guess goes far. A few collinear magnetic orders are tried wherever a moment survives, and the relaxation keeps the starting symmetry unless such an order lowers it. All this is at 0 K, for perfectly ordered crystals, without zero-point energy, spin–orbit coupling, a Hubbard U or long-range dispersion forces. Here r²SCAN relaxes each crystal first and searches its magnetic orders. HSEsol then relaxes it again on a coarser k-mesh, and its energy is corrected to the usual mesh by the change that r²SCAN shows between the two. In HSE06, where we tested it, that leaves an error of about 2 meV per atom in an insulator, and up to 20 in a metal. Where both functionals give a crystal no moments and a gap of over 0.15 eV, and r²SCAN shows that the coarser mesh displaces its structure, that is corrected in the same way.", "caveats": ["The hcp Co that was compared keeps the crystal's symmetry. In our tests in HSE06, a state of its d orbitals with lower symmetry lay up to 0.11 eV per atom below that, though still above fcc Co.", "If this gap lies between the filled and the empty d levels of Co, a hybrid may overstate it, since in pyrite HSE06 sets such levels over 1 eV farther apart than GW does (Zhang and Jiang, 2021, Front. Chem. 9, 747972).", "HSEsol keeps HSE06's screening length, which HSE06's authors chose partly by its agreement with 13 solids' measured band gaps, and this crystal may have been among them."]}, "notes": ["The hcp Co that was compared keeps the crystal's symmetry. In our tests in HSE06, a state of its d orbitals with lower symmetry lay up to 0.11 eV per atom below that, though still above fcc Co."], "structure": {"origin_choice": 2, "cell": {"a": 7.978}, "sites": [["Zn", "8a", 0.125, 0.125, 0.125], ["Co", "16d", 0.5, 0.5, 0.5], ["O", "32e", 0.2646, 0.2646, 0.2646]], "relaxed_in": "HSEsol", "starting_structure": "a calculated one from the Materials Project", "before_relaxation": {"space_group": "Fd-3m", "origin_choice": 2, "cell": {"a": 8.067}, "sites": [["Zn", "8a", 0.125, 0.125, 0.125], ["Co", "16d", 0.5, 0.5, 0.5], ["O", "32e", 0.2641, 0.2641, 0.2641]]}}, "values": {"volume_Å3_per_atom": 9.07, "density_g_per_cm3": 6.47, "formation_energy_eV_per_atom": -1.551, "band_gap_eV": 3.95, "least_direct_gap_eV": 3.96, "magnetic_order": "none"}, "notes_on_the_results": {"notes": ["Relaxed ZnCo₂O₄: space group Fd-3m, 14 atoms in the primitive cell, 9.07 Å³ per atom, 6.47 g/cm³", "Neighbours: Zn has 4 O at 1.93 Å [ZnO₄ tetrahedron]. Co has 6 O at 1.89 Å [CoO₆ octahedron, angles 83 to 97°]. O has 3 Co at 1.89 Å and 1 Zn at 1.93 Å. The shortest Co–Co distance is 2.82 Å, Zn–Co 3.31 Å and Zn–Zn 3.45 Å.", "Formation energy: −1.551 eV per atom, from hcp Zn (space group P6_3/mmc), ferromagnetic fcc Co (space group Fm-3m; HSEsol puts this form 172 meV per atom lower than hcp Co) and O₂ molecules.", "Magnetism: no moments. No lower state with moments came from a search in r²SCAN, or from a start with high spins in HSEsol.", "r²SCAN had relaxed the crystal to 9.35 Å³ per atom.", "Band gap (HSEsol): 3.95 eV, indirect, from a point near k = (0.95, 0.29, 0) to a point near k = (0.97, 0, 0). At their nearest, the two edges' k-points lie 0.23 Å⁻¹ apart. The least direct gap is 3.96 eV, at a point near k = (0.97, 0, 0). If this gap lies between the filled and the empty d levels of Co, a hybrid may overstate it, since in pyrite HSE06 sets such levels over 1 eV farther apart than GW does (Zhang and Jiang, 2021, Front. Chem. 9, 747972). On this structure r²SCAN's gap is 1.71 eV, and direct. Here k is in the reciprocal axes of the conventional cell."]}, "run_times": {"this_calculation": ["r²SCAN single point, 10 runs: from 3 s (14 atoms, 4×4×4 k-mesh, light settings) to 24 s (28 atoms, 64 k-points, spin-polarised, light settings) on 4 vCPUs (AMD EPYC), summing to 99 s.", "r²SCAN relaxation (14 atoms, 4×4×4 k-mesh, 4 steps): 5 s on 4 vCPUs (AMD EPYC).", "HSEsol single point, 3 runs (14 atoms, 4×4×4 k-mesh): from 40 s to 73 s (spin-polarised) on 16 vCPUs, summing to 2.5 min.", "PBEsol+U single point (14 atoms, 3×3×3 k-mesh, spin-polarised): 2 s on 4 vCPUs (AMD EPYC).", "PBEsol+U search for the lowest filling of the orbitals (14 atoms, 3×3×3 k-mesh, spin-polarised, light settings): 72 s on 4 vCPUs (Intel Xeon).", "PBEsol+U single point, 3 runs (14 atoms, 3×3×3 k-mesh, spin-polarised): 3 to 7 s each on 4 vCPUs, summing to 14 s.", "HSEsol relaxation (14 atoms, 4×4×4 k-mesh, 5 steps): 48 s on 16 vCPUs (AMD EPYC).", "r²SCAN single point with band energies, 3 runs (14 atoms, 4×4×4 k-mesh): from 3 s (bands at 7 k-points) to 5 s (bands at 34 k-points) on 4 vCPUs (AMD EPYC), summing to 12 s.", "HSEsol single point with band energies, 2 runs (14 atoms, 4×4×4 k-mesh): 16 s (bands at 1 k-point) and 43 s (bands at 2 k-points) on 16 vCPUs.", "Together these used 83 vCPU-minutes."]}}